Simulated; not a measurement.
{"formula": "LiAc(SO4)2", "space_group": "P-3m1", "property": "relaxed structure and formation energy", "method": {"name": "r²SCAN", "program": "dft", "known_error": "On oxides and halides in our tests, it missed measured formation enthalpies by 0.07 eV per atom and volumes by 1% on average."}, "notes": ["A learned potential took the relaxation's first steps, and DFT finished it. No distortion of lower symmetry was looked for, except any that an order of spins or orbitals brings, so the crystal may be unstable against one.", "The values with spin–orbit coupling rest on a further run, with no atom moved. All the others leave it out.", "The hull is built from a list of measured and predicted phases of these elements, in the same method. Most of those were relaxed by a learned potential and then loosely by DFT, which in a few left the potential's cell as it was.", "A label such as O1 counts that element's sites, in the structure's order.", "The formation energy is relative to bcc Li, fcc Ac, orthorhombic S₈ and O₂ molecules.", "Actinium has no stable isotope, so this crystal is radioactive.", "The gap in r²SCAN is typically 20 to 30% too narrow, by our tests."], "structure": {"cell": {"a": 5.154, "c": 6.995}, "sites": [["Li", "1a", 0, 0, 0], ["Ac", "1b", 0, 0, 0.5], ["S", "2d", "1/3", "2/3", 0.2621], ["O", "2d", "1/3", "2/3", 0.478], ["O", "6i", 0.1764, 0.8236, 0.1988]], "relaxed_in": "r²SCAN", "before_relaxation": {"source": "a calculated one from the Alexandria database", "space_group": "P-3m1", "cell": {"a": 5.195, "c": 7.09}, "sites": [["Li", "1a", 0, 0, 0], ["Ac", "1b", 0, 0, 0.5], ["S", "2d", "1/3", "2/3", 0.2647], ["O", "2d", "1/3", "2/3", 0.4791], ["O", "6i", 0.1765, 0.8235, 0.2017]]}}, "values": {"formation_energy_eV_per_atom": -2.272, "energy_above_hull_meV_per_atom": 5, "cohesive_energy_eV_per_atom": 5.08, "band_gap_eV": 6.29, "gap_is_direct": true, "least_direct_gap_eV": 6.29, "density_g_per_cm3": 4.4, "volume_Å3_per_atom": 13.41, "magnetic_order": "none", "formation_energy_with_spin_orbit_eV_per_atom": -2.269, "band_gap_with_spin_orbit_eV": 6.31, "least_direct_gap_with_spin_orbit_eV": 6.31, "dimensions_of_bonding": 3, "is_polar": false, "nearest_neighbours_Å": {"S–O": 1.47, "Li–O": 2.1, "Ac–O": 2.63}, "neighbours": {"Li": "6 O at 2.10 Å [LiO₆ octahedron, angles 81 to 99°]", "Ac": "12 O (6 at 2.63 and 6 at 2.98 Å)", "S": "4 O (3 at 1.47 and 1 at 1.51 Å)", "O1": "1 S at 1.51 Å and 3 Ac at 2.98 Å", "O2": "1 S at 1.47 Å, 1 Li at 2.10 Å and 1 Ac at 2.63 Å"}, "shortest_distances_of_other_pairs_Å": {"Li–Ac": 3.5}, "lowest_mixture_of_other_formulas": [{"formula": "Ac2(SO4)3", "space_group": "C2/c", "share_of_atoms": 0.708, "formation_energy_eV_per_atom": -2.373, "structure_is_by_analogy": true}, {"formula": "Li2SO4", "space_group": "P2_1/c", "share_of_atoms": 0.292, "formation_energy_eV_per_atom": -2.043, "structure_is_from": "the Materials Project"}], "energy_above_that_mixture_meV_per_atom": 5}, "notes_on_the_results": {"notes": ["Through its 6 O, Li shares faces with 2 Ac, and corners with 6 S. Through its 12 O, Ac shares faces with 2 Li, and edges with 6 Ac and 6 S. Through its 4 O, S shares edges with 3 Ac, and corners with 3 Li.", "Another structure of this formula, one built by analogy with a form of LiGdS₂O₈, in space group P-4n2, lies 137 meV per atom above the crystal.", "No moments survive from a start with parallel spins.", "The band gap is direct, at Γ."]}, "run_times": {"relaxation_and_ground_state": ["The learned potential PET-MAD, first guess at the structure, which DFT may not use (12 atoms): 14 s on 4 vCPUs (AMD EPYC).", "r²SCAN single point, 3 runs (12 atoms): from 4 s (36 k-points) to 27 s (72 k-points, spin-polarised) on 4 vCPUs, summing to 40 s.", "r²SCAN relaxation (12 atoms, 72 k-points, 6 steps): 55 s on 4 vCPUs (Intel Xeon).", "r²SCAN single point with band energies, 2 runs (12 atoms, 72 k-points): 8 s (bands at 4 k-points) and 17 s (bands at 60 k-points) on 4 vCPUs (Intel Xeon).", "r²SCAN+SOC single point with band energies (12 atoms, 36 k-points, bands at 7 k-points): 26 s on 4 vCPUs (AMD EPYC).", "Together these used 11 vCPU-minutes."]}}